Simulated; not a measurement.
{"formula": "TiTa5W6", "space_group": "Immm", "property": "electric field gradients and quadrupole couplings", "method": {"name": "r²SCAN", "program": "dft", "known_error": "In our tests on 74 crystals, 83 quadrupole couplings of various elements lay typically 10% from the measured ones, and within 25% four times in five, though small ones can be far off."}, "notes": ["Spin–orbit coupling is left out, which can move the gradients at and beside Ta and W. In our tests it moved some heavy elements' by next to nothing, and Bi's in Bi₂Se₃ by over half."], "caution": "Some of these results are doubtful; see the notes after them.", "values": {"sites": null}, "structure": {"cell": {"a": 4.55, "b": 6.441, "c": 13.647}, "sites": [["Ti", "2a", 0, 0, 0], ["Ta", "2d", 0.5, 0, 0.5], ["Ta", "4i", 0, 0, 0.3331], ["Ta", "4j", 0.5, 0, 0.165], ["W", "4h", 0, 0.2501, 0.5], ["W", "8l", 0, 0.25, 0.1665]], "relaxed_in": "r²SCAN", "starting_structure": "a calculated one from the Alexandria database"}, "ground_state": {"method": "r²SCAN", "program": "dft", "energy_above_hull_meV_per_atom": 42, "magnetic_order": "none"}, "notes_on_the_results": {"notes": ["The gradients are for atoms at rest. Vzz is the tensor's principal value of largest size, in 10²¹ V/m², and η its asymmetry. C_Q is the size of eQVzz/h, for ⁴⁹Ti, which has spin 7/2 and Q = +247 mb (Stone, IAEA, INDC(NDS)-0833, 2021). A site's number counts its element's sites in the structure's order. None is given as a value, since a gradient at Ti didn't settle.", "The gradient at Ti didn't settle, since its Vzz of about +0.27 changes by 0.10 on a coarser mesh of k-points.", "Vzz at other sites: Ta1 +0.78 (with η = 0.96, so of unsure sign), Ta2 −1.10, Ta3 +0.48, W1 +3.56, W2 +2.91. Vzz at Ta is unsure, since it changes much with the k-points.", "At another element's site that isn't called unsure, a coarser mesh of k-points may change the gradient by up to a quarter, or by 0.04 × 10²¹ V/m² where it is small."]}, "run_times": {"this_property": ["r²SCAN single point with electric field gradients, 2 runs (12 atoms): 10 s (480 k-points) and 17 s (960 k-points) on 16 vCPUs (AMD EPYC)."]}}